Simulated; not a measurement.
{"formula": "AgAsSe2", "space_group": "R-3m", "property": "infrared spectrum", "method": {"name": "r²SCAN, from the harmonic vibrations at Γ and the Born charges", "program": "dft", "known_error": "In our tests of r²SCAN on 200 measured infrared and Raman lines of 41 crystals, half of the frequencies were within 1.6% and nine in ten within 7%, soft ones worst, but no intensity was compared with a measurement."}, "notes": ["By symmetry, the optical modes are A1g + Eg, seen in Raman spectra alone; and 2A2u + 2Eu, seen in infrared spectra alone.", "Only a few kinds of bond are examined in naming a mode's motion, so it may also stretch others.", "The lines are at their harmonic, transverse frequencies, and a negative one is imaginary. Stability away from Γ wasn't calculated. Intensities are areas, averaged over directions and for a mole of the formula as it's written. A relative one has the largest as 100, and is null where symmetry forbids the line. Brackets give the direction of the field that is absorbed. Only the main shares of the kinetic energy are given.", "The remaining notes are on the crystal's structure and ground state.", "A real form can lie above another if it is made at high pressure or temperature. DFT can also misrank two forms, as r²SCAN puts rutile above anatase, and hcp Co above bcc.", "r²SCAN puts Cu's and Ag's filled d levels too high, so such a compound's gap is typically 0.6 to 1.1 eV too narrow, and can close."], "caution": "Some of these results are doubtful; see the notes after them.", "values": {"infrared_active_lines": 4, "strongest_line_cm-1": null}, "structure": {"cell": {"a": 3.893, "c": 19.609}, "sites": [["Ag", "3a", 0, 0, 0], ["As", "3b", 0, 0, 0.5], ["Se", "6c", 0, 0, 0.2455]], "relaxed_in": "r²SCAN", "starting_structure": "a measured one from the Crystallography Open Database"}, "ground_state": {"method": "r²SCAN", "program": "dft", "energy_above_hull_meV_per_atom": 69, "magnetic_order": "none"}, "notes_on_the_results": {"notes": ["In r²SCAN the gap is only 0.11 eV, under the 0.3 eV that we ask of an infrared spectrum. So the spectrum's numbers are only as calculated, and none but the number of lines counts as a value.", "The mode at 18i cm⁻¹ would give the strongest line if its frequency were real.", "The Born charges, as means over directions and each element's atoms, are 2.24 for Ag, 6.33 for As and −4.29 for Se. A line's dipole needn't follow from the mean Born charges, since their principal values run from 2.37 to 8.31 for As and from −5.18 to −2.49 for Se.", "The lowest vibration at Γ, at 18i cm⁻¹, is too near zero to tell whether the crystal would distort.", "The remaining notes are on the crystal's structure and ground state.", "The crystal lies 69 meV per atom above another structure of this formula, one built by analogy with a form of AgAsS₂, in space group R-3."]}, "run_times": {"this_property": ["r²SCAN DFPT Γ-point phonons, permittivity and Born charges with their ground state (4 atoms, 256 k-points, 864-point k-mesh for the density and further k-points of its own for the field's response): 84 s on 4 vCPUs (AMD EPYC).", "r²SCAN DFPT Γ-point phonons with their ground state (4 atoms, 1,323 k-points): 21 s on 16 vCPUs (AMD EPYC).", "Together these used 11 vCPU-minutes."]}}